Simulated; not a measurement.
{"title": "B(C₂H₅)₃(g) + H* → B(C₂H₅)₂* + C₂H₆(g), at a surface Al atom on H-covered AlN(0001)", "sort": "exchange with a surface group", "process": "epitaxy on AlN from the vapour, or its doping, pretreatment or contamination", "equation": "B(C₂H₅)₃(g) + H* → B(C₂H₅)₂* + C₂H₆(g)", "surface": "H-covered AlN(0001): the face that ends in Al. Three top atoms in four bear H. The site is a surface Al atom. In the equation, * marks a group on the surface.", "molecules": ["triethylborane"], "series": [{"series": "exchange with a surface group, as the reaction changes (crystal: AlN; face: (0001); cover of the other sites: H; at a surface Al atom, with one top atom in four uncovered)", "what_changes": "the reaction", "here": "B(C₂H₅)₃(g) + H* → B(C₂H₅)₂* + C₂H₆(g)"}, {"series": "exchange with a surface group, as the crystal changes (reaction: B(C₂H₅)₃(g) + H* → B(C₂H₅)₂* + C₂H₆(g); face: (0001); cover of the other sites: H)", "what_changes": "the crystal", "here": "AlN, at a surface Al atom, with one top atom in four uncovered"}, {"series": "exchange with a surface group, as the face changes (reaction: B(C₂H₅)₃(g) + H* → B(C₂H₅)₂* + C₂H₆(g); crystal: AlN; cover of the other sites: H)", "what_changes": "the face", "here": "(0001), at a surface Al atom, with one top atom in four uncovered"}], "method": {"slab": "The slab has 8 atomic layers, and was built at the bulk's r²SCAN+rVV10 lattice constants. Its lowest two layers are held, as is the underside's ending of H on three dangling bonds in four and BF₃ on the fourth. The top's reconstruction and cover were chosen, and weren't tested against others. For this record DFT relaxed all but the 45 held atoms of the slab's 126 (Al₄₈B₃N₄₈H₁₈F₉), in a periodic cell of 10.75 by 10.75 Å at 120° (1.00 nm²) that is 27.5 Å high. Any DFT that went into making the slab beforehand, as for its lattice constants, was done in our DFT code, another plane-wave PAW code.", "dft": "Plane-wave PAW DFT in VASP 6.6.1, with a cutoff of 500 eV, a 2×2 mesh of k-points shifted from Γ by 0.5 and 0.5 of a step, Gaussian smearing of 0.02 eV and a dipole correction. Each gas is one molecule in a box, at the same cutoff. The PAW datasets are VASP's Al, B_GW, C_GW_new, F_GW_new, H_GW and N_GW_new, whose projectors are applied in real space on slabs. Structures were converged on r²SCAN+rVV10's own forces, to 0.03 eV/Å unless a doubt says otherwise, by our optimiser, in which a learned potential only chooses the next point. Each energy is then a single point from a fresh start, with its total moment held at a whole number. Where a closed shell on a slab had orbitals that polarise easily, or a narrow gap, a start with opposed moments was tried too, and a triplet if that won, if the gap was narrow or, in r²SCAN+rVV10, if one atom had filled and empty levels close together. A molecule with a small gap was tried at other total moments. Other methods began from r²SCAN+rVV10's moments, and on a slab kept an open shell's total. The lowest state is given, and that search can miss a lower one. The values in HSE06-D3(BJ), rev-vdW-DF2 and RPBE are such single points on r²SCAN+rVV10's structures, and not those methods' own minima or saddles. RPBE has no dispersion term, so can put a state that dispersion binds, as it does a large adsorbed molecule, far too high. Short launches in RPBE start each run, seed its spins, and print the charges of r²SCAN+rVV10's orbitals, which they then hold still. Their energies and forces, of which VASP can warn, aren't used.", "search": "Paths were searched with the potential PET-MAD (PET-MAD-S 1.6, learned from r²SCAN without spin), with D3(BJ) added. From 1 choice of reacting atoms it relaxed 112 poses with the bonds half made, tried to climb from 16 of them to saddles, and drove the bonds from 10 other starts, and found 26 paths, repeats included. 6 of the lowest paths were then tried in DFT. The record gives one that runs downhill from the gas if there is one, and otherwise the lowest, preferring those without side reactions. Each saddle has a negative curvature in DFT, and was followed down on both sides. A lower path, or another reaction altogether, may exist. Any barrier between the gas and the path's start wasn't searched for in DFT.", "zero_point_terms": "They are harmonic, from the vibrations of 19 atoms at and around the reacting bonds, with all the others held. Each is for r²SCAN+rVV10's own states, and needn't suit a method whose value is between others. None is given for a value whose free molecule isn't wholly among those atoms. DFT's are from central differences of 0.03 Å, which soften the turning of an X–H, so that a free H₂'s or HF's reads up to about 200i cm⁻¹. "}, "known_errors": ["This sort of step hasn't been checked against measurements. Where 17 of our saddles' energies from the gas were set against experiments, mostly for small molecules on silicon and metals, r²SCAN+rVV10 was off by 0.38 eV on average (70% of their mean size), and too low in 16. On the same structures the error was 0.30 eV (55%) in rev-vdW-DF2, 0.28 eV (51%) in RPBE. These checks, and any counts of repeated searches, are from calculations in our DFT code, another code. On our DFT code's structures for 81 cases, VASP's barriers and energies differed from that code's by a mean 0.016 eV in r²SCAN+rVV10 (1.4% of their mean size), by 0.009 eV or less in HSE06-D3(BJ) and RPBE (under 1%), and by 0.031 eV in rev-vdW-DF2 (3%). In the 38 quickest of 64 cases that were repeated whole, r²SCAN+rVV10's values differed by a median 0.013 eV (1%). But three of those searches ended with another path or site, and had values up to fourfold, or 1.5 eV, apart.", "In 94 random steps of this kind, a second search with two to four times the tries found a path more than 0.1 eV lower, or one with no barrier, in 6, where barriers averaged 1.0 eV. Six slower ones hadn't ended, and neither search can find a mechanism that wasn't among its routes.", "In our DFT code, a finer k-mesh moved barriers and reaction energies by under 0.01 eV on average (under 1%), and by 0.17 eV at most.", "Energies are electronic ones, extrapolated to no smearing, with no zero-point, thermal or entropy terms and no spin–orbit coupling. They hold for this slab and coverage, and the slab's size wasn't varied for this case."], "reacting_bonds": {"site_and_mechanism": "the molecule's C atom bonds to the surface group's H atom, and the rest of the molecule stays on the surface", "bonds_to_form": ["C128–H125"], "bonds_to_break": ["B127–C128", "Al6–H125"], "pairs_that_the_search_drew_together": ["B127–Al6"]}, "outcome": "One saddle was found on the path.", "values": [{"quantity": "barrier", "definition": "The energy of the saddle less that of the path's start.", "eV": {"r²SCAN+rVV10": 1.33, "HSE06-D3(BJ)": 1.31, "rev-vdW-DF2": 1.26, "RPBE": 1.43}, "agreement": "The slab's 3 methods with dispersion span 0.07 eV, or 5% of r²SCAN+rVV10's value.", "zero_point_term_to_add_eV": {"r²SCAN+rVV10": 0.02}}, {"quantity": "saddle's energy from the gas", "definition": "The energy of the saddle less that of the reactants apart. It's negative where the saddle lies below the gas's level.", "eV": {"r²SCAN+rVV10": 0.3, "HSE06-D3(BJ)": 0.12, "rev-vdW-DF2": 0.31, "RPBE": 1.85}, "agreement": "The slab's 3 methods with dispersion agree on the sign, and span 0.19 eV, or 63% of r²SCAN+rVV10's value. RPBE, without dispersion, has the same sign as r²SCAN+rVV10."}, {"quantity": "reverse barrier", "definition": "The energy of the saddle less that of the path's end.", "eV": {"r²SCAN+rVV10": 0.98, "HSE06-D3(BJ)": 0.99, "rev-vdW-DF2": 0.95, "RPBE": 1.5}, "agreement": "The slab's 3 methods with dispersion span 0.04 eV, or 4% of r²SCAN+rVV10's value.", "zero_point_term_to_add_eV": {"r²SCAN+rVV10": 0.02}}, {"quantity": "largest rise", "definition": "Each method's own largest rise from one state to a later one, between the reactants and the products, among the states that it calculated. In r²SCAN+rVV10 it's from the path's start to the saddle.", "eV": {"r²SCAN+rVV10": 1.33, "HSE06-D3(BJ)": 1.31, "rev-vdW-DF2": 1.26, "RPBE": 1.85}, "agreement": "The slab's 3 methods with dispersion span 0.07 eV, or 5% of r²SCAN+rVV10's value.", "zero_point_term_to_add_eV": {"r²SCAN+rVV10": 0.02}}, {"quantity": "adsorption energy", "definition": "The energy of the path's start less that of the reactants apart. It's negative where the gas binds, before it reacts. Only places near the reacting sites were searched.", "eV": {"r²SCAN+rVV10": -1.03, "HSE06-D3(BJ)": -1.18, "rev-vdW-DF2": -0.95, "RPBE": 0.41}, "agreement": "The slab's 3 methods with dispersion agree on the sign, and span 0.23 eV, or 22% of r²SCAN+rVV10's value. RPBE, without dispersion, has the opposite sign to r²SCAN+rVV10."}, {"quantity": "reaction energy", "definition": "The energy of the products apart less that of the reactants apart. It's negative where the step releases energy. The surface after was relaxed from this path's end, and may not be in its lowest form.", "eV": {"r²SCAN+rVV10": -0.51, "HSE06-D3(BJ)": -0.67, "rev-vdW-DF2": -0.46, "RPBE": 0.24}, "agreement": "The slab's 3 methods with dispersion agree on the sign, and span 0.21 eV, or 41% of r²SCAN+rVV10's value. RPBE, without dispersion, has the opposite sign to r²SCAN+rVV10."}, {"quantity": "reaction energy to the lowest product found", "definition": "The same equation's energy, to the lowest product of a separate search over sites and conformers, which a learned potential proposed and DFT relaxed. No path to that product was calculated. This case's series take this value. In it Al6 is bonded to N17, N16, N20 and B127; B127 is bonded to C142, C135 and Al6.", "eV": {"r²SCAN+rVV10": -1.08, "HSE06-D3(BJ)": -1.21, "rev-vdW-DF2": -0.94, "RPBE": 0.06}, "agreement": "The slab's 3 methods with dispersion agree on the sign, and span 0.27 eV, or 25% of r²SCAN+rVV10's value. RPBE, without dispersion, has the opposite sign to r²SCAN+rVV10."}, {"quantity": "reaction energy before anything leaves", "definition": "The energy of the path's end less that of the reactants apart.", "eV": {"r²SCAN+rVV10": -0.69, "HSE06-D3(BJ)": -0.87, "rev-vdW-DF2": -0.63, "RPBE": 0.35}, "agreement": "The slab's 3 methods with dispersion agree on the sign, and span 0.24 eV, or 35% of r²SCAN+rVV10's value. RPBE, without dispersion, has the opposite sign to r²SCAN+rVV10."}, {"quantity": "desorption energy of what leaves", "definition": "The energy of the products apart less that of the path's end. It includes the surface's relaxation afterwards, and no barrier to it was searched for.", "eV": {"r²SCAN+rVV10": 0.17, "HSE06-D3(BJ)": 0.2, "rev-vdW-DF2": 0.17, "RPBE": -0.11}, "agreement": "The slab's 3 methods with dispersion agree on the sign, and span 0.03 eV, or 18% of r²SCAN+rVV10's value. RPBE, without dispersion, has the opposite sign to r²SCAN+rVV10.", "zero_point_term_to_add_eV": {"r²SCAN+rVV10": -0.01}}], "rate_constants": {"about": "log₁₀ of rates in s⁻¹ over one saddle at one site, by harmonic transition-state theory. Each takes its method's energies, and r²SCAN+rVV10's quantum vibrations of the atoms that the zero-point terms cover, with those under 50 cm⁻¹ raised to that. The spread is that of the methods with dispersion. It isn't the whole error, since tunnelling, other paths, anharmonic motion and the other atoms' entropy are left out. None is given where a barrier is too low for the theory, or from a molecule that the method binds by under 3kT. They haven't been checked against measurements, and aren't rates of growth or etching.", "tables": [{"of": "From the path's start over the saddle. The molecule can desorb instead, so this doesn't rank gases by how readily they react.", "rates": [{"celsius": 1100, "log10_per_second": {"r²SCAN+rVV10": 7.7, "HSE06-D3(BJ)": 7.8, "rev-vdW-DF2": 8.0, "RPBE": null}, "spread_in_decades": 0.3}, {"celsius": 1350, "log10_per_second": {"r²SCAN+rVV10": 8.5, "HSE06-D3(BJ)": 8.5, "rev-vdW-DF2": 8.7, "RPBE": null}, "spread_in_decades": 0.2}, {"celsius": 1600, "log10_per_second": {"r²SCAN+rVV10": 9.0, "HSE06-D3(BJ)": 9.1, "rev-vdW-DF2": 9.2, "RPBE": null}, "spread_in_decades": 0.2}]}]}, "notes": ["HSE06-D3(BJ)'s exact exchange is on VASP's coarser grid (PRECFOCK = Fast). "], "states": {"about": "All of these are r²SCAN+rVV10's, unless a key names another method. An atom's number is its place in the cell, and a bonded neighbour is any atom within about 1.3 times the sum of the covalent radii, which at a saddle can be a mere contact. Energies count from the surface before the step, with any arriving gas far away. An imaginary wavenumber is from DFT's curvature along a direction that the optimiser's model gave, so its size is roughly a lower limit. Stiff vibrations are the harmonic ones above 1300 cm⁻¹, of the atoms around the reacting bonds alone. A slab's gap and edges are those of the whole thin slab at its k-points, surface states and underside included, so they aren't the material's own. Those points omit Γ, so they can overstate even the slab's gap, and serve only to compare states. Where a molecule has no bound empty level, its LUMO is a state of its box. The dipole is the whole cell's, and is positive where its positive end is on top. Bader's charges are from VASP's smooth valence density, in basins that critic2 found, and in tests lay up to 0.23 e from those of our DFT code (about 6% of Si's, and 10% of H's). ", "in_order": [{"state": "the surface before the step", "is": "a minimum", "lengths_Å": {"Al6–H125": 1.58}, "stiff_vibrations_per_cm": [1952], "bonded_neighbours_Å": {"Al6": "H125 1.58, N17 1.91, N16 1.93, N20 1.93", "H125": "Al6 1.58"}, "bader_charges_e": {"Al6": 2.34, "H125": -0.71}, "gap_eV": {"r²SCAN+rVV10": 4.03, "HSE06-D3(BJ)": 4.84}, "band_edges_from_the_vacuum_eV": {"r²SCAN+rVV10": {"highest_filled": -8.14, "lowest_empty": -4.11}, "HSE06-D3(BJ)": {"highest_filled": -8.65, "lowest_empty": -3.81}}, "dipole_e_Å": -0.37}, {"state": "the arriving gas", "is": "a molecule of BC₆H₁₅", "lengths_Å": {"B127–C128": 1.57}, "bonded_neighbours_Å": {"B127": "C142 1.57, C135 1.57, C128 1.57", "C128": "H133 1.10, H134 1.10, C129 1.54, B127 1.57"}, "bader_charges_e": {"B127": 2.0, "C128": -0.56}, "homo_lumo_gap_eV": {"r²SCAN+rVV10": 5.9, "HSE06-D3(BJ)": 6.75}}, {"state": "the path's start", "is": "a minimum", "energy_eV": -1.03, "lengths_Å": {"C128–H125": 2.52, "B127–C128": 1.6, "Al6–H125": 1.65, "B127–Al6": 3.06}, "bonded_neighbours_Å": {"Al6": "H125 1.65, N16 1.89, N17 1.90, N20 1.91", "H125": "Al6 1.65", "B127": "C142 1.60, C128 1.60, C135 1.65", "C128": "H133 1.09, H134 1.10, C129 1.54, B127 1.60"}, "bader_charges_e": {"Al6": 2.36, "H125": -0.68, "B127": 1.89, "C128": -0.59, "sum over the atoms from the gas": -0.12}, "gap_eV": {"r²SCAN+rVV10": 3.28, "HSE06-D3(BJ)": 4.18}, "dipole_e_Å": -0.07, "other_bonds_since_the_reactants": "Al1–C135 and Al1–H140 formed"}, {"state": "the saddle", "is": "a saddle", "energy_eV": 0.3, "lengths_Å": {"C128–H125": 1.4, "B127–C128": 1.96, "Al6–H125": 2.37, "B127–Al6": 2.26}, "angles_deg": {"B127–C128–H125": 40, "Al6–H125–C128": 162}, "imaginary_wavenumber_per_cm": 821, "bonded_neighbours_Å": {"Al6": "N16 1.93, N20 1.95, N17 1.95, B127 2.26", "H125": "B127 1.28, C128 1.40", "B127": "H125 1.28, C142 1.60, C135 1.64, C128 1.96, Al6 2.26", "C128": "H133 1.09, H134 1.10, H125 1.40, C129 1.51, B127 1.96"}, "bader_charges_e": {"Al6": 2.26, "H125": -0.28, "B127": 0.98, "C128": -0.16}, "gap_eV": {"r²SCAN+rVV10": 2.81, "HSE06-D3(BJ)": 3.48}, "dipole_e_Å": 0.4, "other_bonds_since_the_reactants": "Al1–C135 formed"}, {"state": "the path's end", "is": "a minimum", "energy_eV": -0.69, "lengths_Å": {"C128–H125": 1.09, "B127–C128": 4.2, "Al6–H125": 4.45, "B127–Al6": 2.17}, "bonded_neighbours_Å": {"Al6": "N17 1.93, N16 1.93, N20 1.95, B127 2.17", "H125": "C128 1.09", "B127": "C142 1.55, C135 1.62, Al6 2.17", "C128": "H125 1.09, H133 1.09, H134 1.09, C129 1.52"}, "bader_charges_e": {"Al6": 2.28, "H125": -0.01, "B127": 0.72, "C128": 0.01}, "gap_eV": {"r²SCAN+rVV10": 2.99, "HSE06-D3(BJ)": 3.76}, "dipole_e_Å": 0.21, "other_bonds_since_the_reactants": "Al1–C135 and Al1–H141 formed"}, {"state": "the surface after the step", "is": "a minimum", "lengths_Å": {"B127–Al6": 2.17}, "stiff_vibrations_per_cm": [1378, 1444, 2783, 2880, 2917, 3018], "bonded_neighbours_Å": {"Al6": "N17 1.93, N16 1.93, N20 1.96, B127 2.17", "B127": "C142 1.55, C135 1.62, Al6 2.17"}, "bader_charges_e": {"Al6": 2.28, "B127": 0.72}, "gap_eV": {"r²SCAN+rVV10": 3.0, "HSE06-D3(BJ)": 3.76}, "band_edges_from_the_vacuum_eV": {"r²SCAN+rVV10": {"highest_filled": -6.11, "lowest_empty": -3.12}, "HSE06-D3(BJ)": {"highest_filled": -6.6, "lowest_empty": -2.84}}, "dipole_e_Å": 0.22, "other_bonds_since_the_reactants": "Al1–C135 and Al1–H141 formed"}, {"state": "the leaving gas", "is": "a molecule of C₂H₆", "lengths_Å": {"C128–H125": 1.09}, "bonded_neighbours_Å": {"H125": "C128 1.09", "C128": "H134 1.09, H125 1.09, H133 1.09, C129 1.52"}, "bader_charges_e": {"H125": -0.05, "C128": 0.09}, "homo_lumo_gap_eV": {"r²SCAN+rVV10": 8.33, "HSE06-D3(BJ)": 8.76}}]}, "structures": {"about": "Positions in Å of the reacting groups and the atoms that hold them, with the vacuum along +z. The slab is periodic in its plane, so two bonded atoms may be printed a cell apart. The minima and saddles are r²SCAN+rVV10's.", "the path's start": "Al1 3.58 0.02 16.05; Al6 3.61 3.08 16.12; N16 4.49 1.55 15.47; N17 1.81 3.09 15.50; N20 4.48 4.65 15.48; H125 3.84 2.98 17.75; B127 3.72 2.09 19.02; C128 5.09 2.28 19.83; C129 4.89 2.14 21.35; H130 5.85 2.19 21.87; H131 4.26 2.94 21.76; H132 4.42 1.19 21.62; H133 5.85 1.55 19.52; H134 5.54 3.26 19.63; C135 3.53 0.58 18.38; C136 3.34 -0.48 19.47; H137 3.20 -1.48 19.06; H138 4.22 -0.50 20.11; H139 2.47 -0.23 20.07; H140 2.61 0.58 17.75; H141 4.49 0.35 17.85; C142 2.46 2.86 19.62; C143 2.72 4.35 19.85; H144 1.83 4.87 20.24; H145 3.55 4.52 20.54; H146 2.98 4.85 18.91; H147 1.55 2.74 19.02; H148 2.23 2.38 20.58", "the saddle": "Al1 3.58 0.03 15.99; Al6 3.63 3.06 16.26; N16 4.50 1.54 15.45; N17 1.82 3.11 15.54; N20 4.48 4.64 15.50; H125 4.84 2.96 18.31; B127 3.67 2.45 18.44; C128 5.27 2.56 19.58; C129 4.83 2.84 21.00; H130 5.71 2.73 21.64; H131 4.45 3.85 21.14; H132 4.07 2.14 21.35; H133 5.65 1.55 19.46; H134 6.09 3.23 19.32; C135 3.52 0.81 18.32; C136 3.24 0.01 19.60; H137 3.09 -1.05 19.38; H138 4.08 0.09 20.30; H139 2.34 0.39 20.09; H140 2.62 0.59 17.70; H141 4.46 0.39 17.89; C142 2.61 3.39 19.18; C143 2.99 4.87 19.10; H144 2.30 5.52 19.65; H145 4.01 5.07 19.44; H146 2.94 5.23 18.05; H147 1.61 3.26 18.76; H148 2.49 3.12 20.24", "the path's end": "Al1 3.59 0.03 15.97; Al6 3.57 3.03 16.19; N16 4.51 1.54 15.40; N17 1.79 3.11 15.45; N20 4.47 4.62 15.51; H125 6.23 2.84 19.74; B127 3.52 2.27 18.22; C128 6.93 2.86 20.59; C129 6.20 3.02 21.91; H130 6.89 3.06 22.76; H131 5.60 3.94 21.93; H132 5.51 2.19 22.10; H133 7.50 1.93 20.56; H134 7.62 3.69 20.42; C135 3.59 0.65 18.31; C136 3.73 -0.04 19.67; H137 3.76 -1.13 19.57; H138 4.65 0.29 20.16; H139 2.89 0.23 20.31; H140 2.66 0.24 17.87; H141 4.51 0.32 17.75; C142 3.30 3.09 19.52; C143 3.60 4.58 19.51; H144 3.23 5.09 20.40; H145 4.68 4.76 19.43; H146 3.12 5.07 18.64; H147 2.20 2.94 19.64; H148 3.72 2.61 20.41"}, "run_times": ["relaxations with the learned potential PET-MAD and D3(BJ) (126 atoms): 49 s on 8 vCPUs (AMD EPYC).", "search for the step's paths with the learned potential PET-MAD and D3(BJ), 2 runs (148 atoms): 2,750 to 6,944 s each on 16 vCPUs (AMD EPYC).", "r²SCAN+rVV10 relaxation in VASP, with the learned potential PET-MAD choosing the steps, 22 runs (126 to 148 atoms): 388 to 4,468 s each on 32 vCPUs (AMD EPYC, Intel Xeon).", "r²SCAN+rVV10 single point in VASP, after a rough start in RPBE, 29 runs (126 to 148 atoms): 319 to 3,896 s each on 32 vCPUs (AMD EPYC, Intel Xeon).", "r²SCAN+rVV10 relaxation of a molecule in VASP, with the learned potential PET-MAD choosing the steps, 3 runs (8 to 22 atoms): 77 to 557 s each on 8 vCPUs (AMD EPYC, Intel Xeon).", "r²SCAN+rVV10 single point of a molecule in VASP, after a rough start in RPBE, 3 runs (8 to 22 atoms): 93 to 169 s each on 8 vCPUs (AMD EPYC, Intel Xeon).", "r²SCAN+rVV10 search for saddles and their ends in VASP, with the learned potential PET-MAD choosing the steps, 2 runs (148 atoms): 11,188 to 57,565 s each on 32 vCPUs (Intel Xeon).", "rev-vdW-DF2 single point of a molecule in VASP, after a rough start in RPBE, 3 runs (8 to 22 atoms): 48 to 82 s each on 8 vCPUs (AMD EPYC, Intel Xeon).", "RPBE single point of a molecule in VASP, after a rough start in RPBE, 3 runs (8 to 22 atoms): 24 to 58 s each on 8 vCPUs (AMD EPYC, Intel Xeon).", "HSE06-D3(BJ) single point of a molecule in VASP, after a rough start in RPBE, 3 runs (8 to 22 atoms): 37 to 82 s each on 8 vCPUs (AMD EPYC, Intel Xeon).", "rev-vdW-DF2 single point in VASP, after a rough start in RPBE, 9 runs (126 to 148 atoms): 290 to 863 s each on 16 vCPUs (AMD EPYC, Intel Xeon).", "RPBE single point in VASP, after a rough start in RPBE, 9 runs (126 to 148 atoms): 257 to 802 s each on 16 vCPUs (AMD EPYC, Intel Xeon).", "HSE06-D3(BJ) single point in VASP, after a rough start in RPBE, 11 runs (126 to 148 atoms): 1,594 to 4,343 s each on 32 vCPUs (AMD EPYC, Intel Xeon).", "r²SCAN+rVV10 force constants by finite differences in VASP, 10 runs (126 to 148 atoms): 5,094 to 25,227 s each on 32 vCPUs (AMD EPYC, Intel Xeon).", "r²SCAN+rVV10 force constants by finite differences in VASP, 4 runs (8 to 22 atoms): 821 to 5,444 s each on 8 vCPUs (AMD EPYC, Intel Xeon).", "rev-vdW-DF2 single point in VASP, after a rough start in RPBE, 2 runs (140 to 148 atoms): 412 to 583 s each on 32 vCPUs (AMD EPYC, Intel Xeon).", "RPBE single point in VASP, after a rough start in RPBE, 2 runs (140 to 148 atoms): 286 to 541 s each on 32 vCPUs (AMD EPYC).", "search for the lowest product with the learned potential PET-MAD and D3(BJ), 2 runs (148 atoms): 351 to 387 s each on 16 vCPUs (AMD EPYC)."]}